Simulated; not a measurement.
{"formula": "Ba3Ge2B6O16", "space_group": "P-1", "property": "thermal expansion", "method": {"name": "the quasi-harmonic approximation to first order (Grüneisen's relation), by finite displacements in r²SCAN", "program": "The DFT code for the forces and stresses, with our own scripts for the phonons and their sums", "known_error": "In our test of r²SCAN on 31 insulators without moments, mostly simple and all bonded in three dimensions, which left out unsettled results, the mean coefficient near 300 K was typically 9% from the measured one, and nine in ten were within 20%."}, "notes": ["Wavevectors q are in the reciprocal axes of the conventional cell.", "The remaining notes are on the crystal's structure and ground state.", "The gap in r²SCAN is typically 20 to 30% too narrow, by our tests."], "values": {"mean_linear_expansion_at_300_K_1e-6_per_K": null}, "structure": {"cell": {"a": 5.107, "b": 7.649, "c": 8.636, "alpha": 77.4, "beta": 77.34, "gamma": 88.23}, "sites": [["Ba", "1a", 0, 0, 0], ["Ba", "2i", 0.1185, 0.5788, 0.7406], ["Ge", "2i", 0.2708, 0.1696, 0.558], ["B", "2i", 0.3093, 0.7559, 0.2948], ["B", "2i", 0.4604, 0.3044, 0.9729], ["B", "2i", 0.4702, 0.0918, 0.2464], ["O", "2i", 0.0178, 0.7178, 0.3717], ["O", "2i", 0.1944, 0.3221, 0.9956], ["O", "2i", 0.2673, 0.1765, 0.3556], ["O", "2i", 0.2899, 0.9555, 0.6783], ["O", "2i", 0.3668, 0.9392, 0.2034], ["O", "2i", 0.3707, 0.6333, 0.1805], ["O", "2i", 0.4129, 0.7749, 0.9027], ["O", "2i", 0.4604, 0.7031, 0.4261]], "relaxed_in": "r²SCAN", "starting_structure": "a measured one from the Crystallography Open Database"}, "ground_state": {"method": "r²SCAN", "program": "dft", "energy_above_hull_meV_per_atom": 0, "magnetic_order": "none"}, "notes_on_the_results": {"notes": ["The expansion isn't settled, since its modes vary too much over the zone: a set of wavevectors and a finer one give mean linear coefficients of 7.8 and 8.2 × 10⁻⁶/K, and differ by up to 2.9 in one direction. The numbers that follow may be far off, and aren't counted as results. The phonons are frozen waves at 2 special wavevectors, in supercells of up to 54 atoms, with the crystal pulled and pushed by up to 0.8%. As a check, a set that samples the zone more coarsely (one special wavevector, in a supercell of 54 atoms) gives a mean coefficient of 7.8 × 10⁻⁶/K and a mean Grüneisen parameter of 0.84, both at 300 K. In one direction the two sets' coefficients differ by up to 2.9 × 10⁻⁶/K. Both sets were chosen from the lattice alone, since none of the learned potentials could guide the choice.", "At 300 K the mean linear coefficient is 8.2 × 10⁻⁶/K: 4.7 along a, 7.8 along b and 10.6 along c. The mean coefficient is 4.9 at 100 K, 7.0 at 200 K, 9.0 at 400 K, 9.5 at 500 K, 10.0 at 700 K, 10.4 at 1000 K and 10.6 at 1300 K, and averages 9.7 from 300 to 1000 K. The modes and the stiffness are kept as at 0 K, so above 300 K a real crystal's coefficient usually rises further than these do.", "At 300 K the coefficient is the mean Grüneisen parameter, 0.89, times the heat capacity, 2.12 J/(K cm³), over three times the bulk modulus, 76.2 GPa by Reuss's bound, all at the volume that zero-point motion gives at 0 K. The first two multiply to the thermal pressure coefficient, by which the pressure rises at fixed volume: 1.87 MPa/K. The full quasi-harmonic approximation, which lets the crystal soften as it swells and here, as a simplification, takes each frequency as a straight line in the strain, gives 8.5 × 10⁻⁶/K, and in insulators tends to overshoot.", "The lowest third of the modes, at 149 cm⁻¹ on average and with 49% of their kinetic energy on O, have a Grüneisen parameter of 1.29, and add 6.2 × 10⁻⁶/K to the mean coefficient. For the middle third (481 cm⁻¹, 79% on O) those are 0.45 and 1.5, and for the highest (963 cm⁻¹, 50% on O) 0.44 and 0.5. In the coarser set of wavevectors the parameters differ from these by up to 0.08, and the frequencies by up to 4%. No mode at these wavevectors has a negative Grüneisen parameter.", "In so low a symmetry the expansion's principal directions needn't be the cell's axes. The three principal coefficients are 2.1, 8.3 and 14.2 × 10⁻⁶/K at 300 K. The lowest lies at 35° to a, 57° to b and 87° to c, and the highest at 72° to a, 62° to b and 51° to c. At that rate α changes by +0.21°, β changes by +0.14° and γ changes by −0.42° for each 1000 K.", "Zero-point motion changes the static crystal's volume by +0.84%, and warming to 300 K by a further +0.49%, which makes 12.05 Å³ per atom. That takes the bulk modulus from the static crystal's 79.0 GPa to 74.8. The heat capacity at 300 K is 15.3 J/(K·mol of atoms) at constant volume, and 15.4 at constant pressure.", "The calculated modes' frequencies follow, in cm⁻¹ at the volume of 0 K, with each one's Grüneisen parameter under an even pressure in brackets. At q = (0, 0, 1/2), which stands for 50.0% of the zone: 43 (0.47), 51 (0.18), 59 (2.09), 66 (0.20), 66 (0.48), 82 (0.96), 84 (1.60), 85 (1.36), 100 (2.01), 101 (1.48), 105 (2.16), 116 (1.57), 118 (1.61), 119 (1.88), 138 (2.84), 144 (1.18), 163 (0.73), 173 (0.70), 183 (0.88), 203 (1.50), 206 (0.71), 214 (0.88), 223 (1.46), 241 (0.92), 245 (1.80), 262 (0.50), 265 (0.62), 282 (0.47), 289 (0.12), 295 (0.74), 312 (0.76), 319 (0.27), 331 (0.64), 367 (0.24), 376 (0.41), 380 (0.61), 392 (0.69), 413 (0.59), 414 (0.60), 448 (0.20), 460 (0.24), 510 (0.53), 521 (0.55), 550 (0.50), 553 (0.48), 577 (0.33), 589 (0.20), 613 (0.37), 617 (0.24), 644 (0.34), 646 (0.37), 682 (0.01), 710 (0.26), 743 (0.44), 753 (0.45), 761 (0.06), 765 (0.14), 779 (0.39), 781 (0.44), 820 (0.70), 821 (0.53), 825 (0.68), 835 (0.55), 845 (0.42), 848 (0.38), 879 (0.56), 886 (0.51), 889 (0.79), 947 (0.40), 970 (0.53), 980 (0.28), 1017 (0.40), 1040 (0.20), 1047 (0.46), 1079 (0.34), 1079 (0.49), 1091 (0.49), 1224 (0.33), 1276 (0.40), 1368 (0.37), 1368 (0.35). At q = (1/2, 0, 1/2), which stands for 50.0% of the zone: 61 (2.56), 64 (1.92), 79 (1.19), 79 (1.83), 82 (2.16), 90 (2.52), 92 (0.63), 100 (1.11), 106 (1.15), 107 (1.40), 112 (1.88), 131 (1.91), 132 (1.26), 151 (1.28), 155 (1.13), 173 (0.75), 179 (1.39), 192 (1.50), 192 (1.10), 204 (2.53), 208 (1.44), 223 (0.70), 237 (0.43), 247 (0.52), 254 (1.43), 255 (0.35), 266 (0.55), 284 (1.26), 288 (0.40), 296 (0.58), 302 (0.60), 306 (0.21), 316 (0.45), 354 (0.68), 367 (0.46), 373 (0.49), 387 (0.72), 423 (0.49), 430 (0.46), 456 (0.31), 458 (0.23), 493 (0.61), 517 (0.54), 547 (0.47), 552 (0.39), 573 (0.33), 588 (0.26), 612 (0.35), 618 (0.23), 638 (0.27), 641 (0.40), 672 (0.09), 714 (0.21), 733 (0.41), 746 (0.36), 762 (0.14), 764 (0.09), 776 (0.46), 780 (0.42), 816 (0.59), 823 (0.51), 846 (0.46), 850 (0.47), 860 (0.71), 864 (0.66), 880 (0.63), 884 (0.68), 903 (0.54), 922 (0.50), 1000 (0.40), 1001 (0.28), 1021 (0.32), 1028 (0.27), 1039 (0.62), 1042 (0.42), 1064 (0.31), 1074 (0.37), 1224 (0.33), 1233 (0.41), 1376 (0.36), 1431 (0.36).", "In DFT the crystal has no imaginary mode at the wavevectors that were calculated for these numbers, at the volume that it has at rest. It is stable throughout the zone in the learned potentials PET-OMAD, PET-MAD and PET-OMat, on structures that the potentials relaxed and DFT didn't. Left out are defects, melting and other changes of phase, and any anharmonicity beyond the modes' shift with strain.", "A separate calculation of its harmonic spectrum, by frozen waves, found no imaginary mode at its own wavevectors."]}, "run_times": {"this_property": ["The learned potential PET-OMAD, relaxation, and quasi-harmonic phonons in supercells (27-atom unit cell): 6.6 min on 16 vCPUs (AMD EPYC).", "The learned potential PET-MAD, relaxation, and quasi-harmonic phonons in supercells (27-atom unit cell): 11 min on 16 vCPUs (AMD EPYC).", "The learned potential PET-OMat, relaxation, and quasi-harmonic phonons in supercells (27-atom unit cell): 11 min on 16 vCPUs (AMD EPYC).", "r²SCAN single point, 1144 runs: from 5 s (27 atoms, 72 k-points) to 55 s (54 atoms, 18 k-points) on 16 vCPUs, summing to 6.6 h.", "Together these used 113 vCPU-hours."]}}